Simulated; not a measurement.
{"formula": "Ni2PdCu5", "space_group": "C2/m", "property": "electric field gradients and quadrupole couplings", "method": {"name": "r²SCAN", "program": "our DFT code", "known_error": "In our tests on 74 crystals, none a known magnet or with a U, 83 quadrupole couplings lay typically 10% from the measured ones, but small ones can be far off, and in four salts with nearly degenerate d orbitals Fe's Mössbauer splittings were mostly 1.6 to 3 times too large."}, "notes": ["The gradients are for atoms at rest. Vzz is the tensor's principal value of largest size. A coupling is the size of eQVzz/h, for the isotope's tabulated quadrupole moment Q (Stone, IAEA, INDC(NDS)-0833, 2021). A site's number counts its element's sites in the structure's order.", "The gradient at Pd is what is left of large parts that cancel. In our repeats of gradients over 0.3 × 10²¹ V/m² that passed our other checks, our DFT code's and VASP's sizes differed by over a quarter at 3 of 36 sites of Pd and 12 of 55 of Pt.", "The gradient at Ni is less sure than the known error says. In our repeats of gradients over 0.3 × 10²¹ V/m² that passed our other checks, our DFT code's and VASP's sizes differed by over a quarter at 17 of 48 sites of Ni and 12 of 44 of Ir, against 4% of all others.", "The gradients are those of the magnetic state, whose order, uneven filling of the orbitals or slight distortion can give a site a gradient or an asymmetry that the structure's symmetry forbids. Where it makes a site's atoms differ, the largest is given. An NQR line leaves out the hyperfine field of that order, which would split it."], "caution": "Some of these results are doubtful; see the notes after them.", "values": {"sites": {"Ni": {"Vzz_1e21_V_per_m2": -0.96, "asymmetry": 0.43, "isotope": "61Ni", "quadrupole_coupling_size_MHz": 3.75, "highest_NQR_line_MHz": 1.93}, "Pd": {"Vzz_1e21_V_per_m2": 1.12, "asymmetry": 0.55, "isotope": "105Pd", "quadrupole_coupling_size_MHz": 17.8, "highest_NQR_line_MHz": 5.07}, "Cu1": {"Vzz_1e21_V_per_m2": -0.75, "asymmetry": 0.96, "Vzz_axis": "along b", "isotope": "63Cu", "quadrupole_coupling_size_MHz": 3.99, "highest_NQR_line_MHz": 2.28}, "Cu2": {"Vzz_1e21_V_per_m2": -1.23, "asymmetry": 0.88, "Vzz_axis": "at 54° to its shortest bond (to Cu)", "isotope": "63Cu", "quadrupole_coupling_size_MHz": 6.54, "highest_NQR_line_MHz": 3.67}, "Cu3": {"Vzz_1e21_V_per_m2": -0.95, "asymmetry": 0.75, "Vzz_axis": "at 17° to its shortest bond (to Ni)", "isotope": "63Cu", "quadrupole_coupling_size_MHz": 5.06, "highest_NQR_line_MHz": 2.76}}}, "structure": {"cell": {"a": 8.015, "b": 3.598, "c": 7.216, "beta": 116.63}, "sites": [["Ni", "4i", 0.4994, 0, 0.2587], ["Pd", "2a", 0, 0, 0], ["Cu", "2c", 0, 0, 0.5], ["Cu", "4i", 0.2466, 0, 0.8671], ["Cu", "4i", 0.2518, 0, 0.3805]], "relaxed_in": "r²SCAN", "starting_structure": "a calculated one from the Alexandria database"}, "ground_state": {"method": "r²SCAN", "program": "our DFT code", "energy_above_hull_meV_per_atom": 74, "magnetic_order": "antiferromagnetic", "kind_of_order_is_decided_in_this_method": false}, "notes_on_the_results": {"notes": ["By Löwdin's projections, Cu1's d orbitals hold 9.78 electrons, and dxy + dx²−y² − (dxz + dyz)/2 − dz² is +0.01, with z along the axis of Vzz; Cu2's d orbitals hold 9.77 electrons, and dxy + dx²−y² − (dxz + dyz)/2 − dz² is 0.00, with z along the axis of Vzz; Cu3's d orbitals hold 9.77 electrons, and dxy + dx²−y² − (dxz + dyz)/2 − dz² is +0.01, with z along the axis of Vzz. These counts move charge from anions to cations, so they compare only between sites with like neighbours, and to about 0.03 electron. A positive imbalance makes Vzz more positive, but uneven p orbitals, which aren't counted, often outweigh it.", "At Ni and Pd, a coarser mesh of k-points may change the gradient by up to a quarter, or by 0.04 × 10²¹ V/m² where it is small.", "Where the asymmetry is near 1, Vzz's sign and axis say little.", "The remaining notes are on the crystal's structure and ground state.", "The magnetic order is undecided, since the lowest states are too close to rank with confidence. Only some starts reach its moments, and DFT often gives such a metal moments that the real one lacks, so this one's may not be real."]}, "run_times": {"this_property": ["Our DFT code, r²SCAN single point with electric field gradients, 2 runs (16 atoms, spin-polarised): 71 s (480 k-points) and 3.0 min (1,152 k-points) on 16 vCPUs (AMD EPYC).", "Our DFT code, r²SCAN single point (16 atoms, 480 k-points, spin-polarised): 2.4 min on 16 vCPUs (AMD EPYC).", "Together these used 1.8 vCPU-hours."]}}